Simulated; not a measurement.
{"formula": "K3NaRh2O6", "space_group": "C2/m", "property": "relaxed structure and formation energy", "method": {"name": "r²SCAN", "program": "dft", "known_error": "On oxides and halides in our tests, it missed measured formation enthalpies by 0.07 eV per atom and volumes by 1% on average. Its competing phases and elements may have used any of our builds. Put on one zero, their energies agreed within 0.13 meV per atom in nine of ten, but about one magnetic run in fifty ended in another state."}, "notes": ["A learned potential took the relaxation's first steps, and DFT finished it. No distortion of lower symmetry was looked for, except any that an order of spins or orbitals brings, so the crystal may be unstable against one.", "The hull is built from a list of measured and predicted phases of these elements, in the same method. Most of those were relaxed by a learned potential and then loosely by DFT, which in a few left the potential's cell as it was.", "In our tests the cohesive energies of 22 transition metals missed by 0.4 eV per atom on average, and a compound carries its elements' errors in proportion.", "A label such as K1 counts that element's sites, in the structure's order.", "The formation energy is relative to bcc K, bcc Na, fcc Rh and O₂ molecules.", "Our list of phases has no other structure of this formula, so none was compared.", "Without a U, r²SCAN can turn an insulating oxide or halide with moments into a metal.", "The calculation leaves out spin–orbit coupling, which is strong on Rh, and can change or remove the moments, and with them the order and any gap.", "r²SCAN can give a metal moments that are too large, or that the real one lacks, and can choose the wrong order."], "caution": "Some of these results are doubtful; see the notes after them.", "structure": {"cell": {"a": 5.533, "b": 9.581, "c": 6.18, "beta": 107.49}, "sites": [["K", "2a", 0, 0, 0], ["K", "4g", 0, 0.3418, 0], ["Na", "2d", 0, 0.5, 0.5], ["Rh", "4h", 0, 0.1669, 0.5], ["O", "4i", 0.1888, 0, 0.6763], ["O", "8j", 0.2464, 0.3139, 0.6794]], "relaxed_in": "r²SCAN", "before_relaxation": {"source": "a calculated one from the Open Quantum Materials Database", "space_group": "C2/m", "cell": {"a": 5.572, "b": 9.656, "c": 6.146, "beta": 107.85}, "sites": [["K", "2a", 0, 0, 0], ["K", "4g", 0, 0.3423, 0], ["Na", "2d", 0, 0.5, 0.5], ["Rh", "4h", 0, 0.167, 0.5], ["O", "4i", 0.1923, 0, 0.6785], ["O", "8j", 0.2467, 0.315, 0.682]]}}, "values": {"formation_energy_eV_per_atom": -1.317, "energy_above_hull_meV_per_atom": 3, "cohesive_energy_eV_per_atom": 3.95, "band_gap_eV": 0.0, "states_at_fermi_level_per_eV_per_atom": 0.06, "unenhanced_sommerfeld_coefficient_mJ_per_K2_per_mol_of_atoms": 0.13, "density_g_per_cm3": 4.7, "volume_Å3_per_atom": 13.02, "magnetic_order": "antiferromagnetic", "kind_of_order_is_decided_in_this_method": false, "net_moment_μB_per_formula_unit": 0.0, "dimensions_of_bonding": 3, "is_polar": false, "nearest_neighbours_Å": {"Rh–O": 2.04, "Na–O": 2.3, "K–O": 2.52}, "neighbours": {"K1": "6 O (2 at 2.52 and 4 at 2.72 Å)", "K2": "6 O (2 at 2.54, 2 at 2.68 and 2 at 2.74 Å)", "Na": "6 O (2 at 2.30 and 4 at 2.31 Å) [NaO₆ octahedron, angles 79 to 101°]", "Rh": "6 O at 2.04 Å [RhO₆ octahedron, angles 77 to 96°]", "O1": "2 Rh at 2.04 Å (103° apart), 1 Na at 2.30 Å and 3 K (1 at 2.52 and 2 at 2.68 Å)", "O2": "2 Rh at 2.04 Å (103° apart), 1 Na at 2.31 Å and 3 K (1 at 2.54, 1 at 2.72 and 1 at 2.74 Å)"}, "shortest_distances_of_other_pairs_Å": {"K–K": 3.03, "Na–Rh": 3.19, "Rh–Rh": 3.19, "K–Na": 3.44, "K–Rh": 3.47}, "lowest_mixture_of_other_formulas": [{"formula": "K3Rh2O6", "space_group": "R-3", "share_of_atoms": 0.344, "formation_energy_eV_per_atom": -1.263, "structure_is_by_analogy": true}, {"formula": "K4RhO4", "space_group": "C2/m", "share_of_atoms": 0.281, "formation_energy_eV_per_atom": -1.33, "structure_is_by_analogy": true}, {"formula": "Na2RhO3", "space_group": "C2/m", "share_of_atoms": 0.25, "formation_energy_eV_per_atom": -1.408, "structure_is_by_analogy": true}, {"formula": "KRhO2", "space_group": "R-3m", "share_of_atoms": 0.125, "formation_energy_eV_per_atom": -1.278, "structure_is_by_analogy": true}], "energy_above_that_mixture_meV_per_atom": 3}, "notes_on_the_results": {"notes": ["The states at the Fermi level are averaged over about 0.1 eV. Its bands overlap so little that this average may be what gives it most of them, so they and the Sommerfeld coefficient are only rough.", "Through its 6 O, Na shares edges with 6 Rh. Through its 6 O, Rh shares edges with 3 Na and 3 Rh. That count leaves out K.", "The magnetic order is undecided, since the lowest states are too close to rank with confidence.", "Any gap is under 0.05 eV, as the valence and conduction bands touch or nearly do."]}, "run_times": {"relaxation_and_ground_state": ["The learned potential PET-MAD, first guess at the structure, which DFT may not use (12 atoms): 9 s on 4 vCPUs (Intel Xeon).", "r²SCAN single point, 5 runs (12 atoms): from 10 s (108 k-points, light settings) to 19 s (144 k-points, spin-polarised, light settings) on 4 vCPUs (Intel Xeon), summing to 73 s.", "r²SCAN single point, 17 runs (spin-polarised): from 6 s (12 atoms, 180 k-points, light settings) to 73 s (48 atoms, 48 k-points, light settings) on 16 vCPUs, summing to 5.9 min.", "r²SCAN relaxation, 2 runs (12 atoms, spin-polarised): 12 s (135 k-points, 6 steps) and 23 s (240 k-points, 2 steps) on 16 vCPUs.", "r²SCAN single point (12 atoms, 108 k-points, spin-polarised, light settings): 56 s on 4 vCPUs (Intel Xeon).", "r²SCAN single point with band energies, 2 runs (24 atoms, 324 k-points, spin-polarised): 25 s (bands at 26 k-points) and 1.8 min (bands at 220 k-points) on 16 vCPUs.", "Together these used 2.5 vCPU-hours."]}}